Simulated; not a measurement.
{"formula": "SrAg2TiS4", "space_group": "I222", "property": "electric field gradients and quadrupole couplings", "method": {"name": "r²SCAN", "program": "dft", "known_error": "In our tests on 74 crystals, 83 quadrupole couplings of various elements lay typically 10% from the measured ones, and within 25% four times in five, though small ones can be far off."}, "notes": ["The gradients are for atoms at rest. Vzz is the tensor's principal value of largest size. A coupling is the size of eQVzz/h, for the isotope's tabulated quadrupole moment Q (Stone, IAEA, INDC(NDS)-0833, 2021).", "The remaining notes are on the crystal's structure and ground state.", "r²SCAN puts Cu's and Ag's filled d levels too high, so such a compound's gap is typically 0.6 to 1.1 eV too narrow, and can close."], "caution": "Some of these results are doubtful; see the notes after them.", "values": {"sites": {"Ag": {"Vzz_1e21_V_per_m2": -12.6, "asymmetry": 0.73}, "Sr": {"Vzz_1e21_V_per_m2": -3.09, "asymmetry": 0.32, "isotope": "87Sr", "quadrupole_coupling_size_MHz": 22.8, "highest_NQR_line_MHz": 3.77}, "Ti": {"Vzz_1e21_V_per_m2": -2.11, "asymmetry": 0.82, "Vzz_axis": "along b", "isotope": "49Ti", "quadrupole_coupling_size_MHz": 12.6, "highest_NQR_line_MHz": 2.5}, "S": {"Vzz_1e21_V_per_m2": 4.68, "asymmetry": 0.07, "isotope": "33S", "quadrupole_coupling_size_MHz": 7.85, "highest_NQR_line_MHz": 3.93}}}, "structure": {"cell": {"a": 6.631, "b": 7.078, "c": 7.799}, "sites": [["Ag", "4i", 0, 0, 0.3118], ["Sr", "2b", 0.5, 0, 0], ["Ti", "2d", 0, 0.5, 0], ["S", "8k", 0.1899, 0.3065, 0.1687]], "relaxed_in": "r²SCAN", "starting_structure": "a calculated one from the Alexandria database"}, "ground_state": {"method": "r²SCAN", "program": "dft", "energy_above_hull_meV_per_atom": 17, "magnetic_order": "none"}, "notes_on_the_results": {"notes": ["Where the asymmetry is near 1, Vzz's sign and axis say little."]}, "run_times": {"this_property": ["r²SCAN single point with electric field gradients (8 atoms, 6×6×6 k-mesh): 14 s on 4 vCPUs (AMD EPYC)."]}}